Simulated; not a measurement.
{"formula": "Y2MnRuSi2", "space_group": "P-4m2", "property": "Mössbauer parameters", "of": {"nucleus": "99Ru"}, "method": {"name": "r²SCAN", "program": "dft", "known_error": "In our tests its isomer shifts missed 11 measured ones by 0.06 mm/s on average, of a range of 1.9."}, "notes": ["The parameters are for atoms at rest. Velocities are for the γ ray of 89.4 keV. The coupling is eQVzz, for the excited level's tabulated quadrupole moment Q of +231 mb (Stone, IAEA, INDC(NDS)-0833, 2021).", "The hyperfine field rests on the calculated magnetic order, leaves out its orbital and dipolar parts, which can be as large, and isn't given as a value. In our tests on two oxides, with parallel spins, it was 0.9 and 2.9 times the measured one.", "The isomer shift is against Ru metal, from the density at the nucleus by a straight line that is fitted to the measured shifts of 11 sites. Four of those are complex ions, which we calculated in salts of our own choice. We haven't compared this nucleus's calculated couplings with measured ones.", "The gradients are those of the magnetic state, whose order, uneven filling of the orbitals or slight distortion can give a site a gradient or an asymmetry that the structure's symmetry forbids.", "The remaining notes are on the crystal's structure and ground state.", "r²SCAN can give a metal moments that are too large, or that the real one lacks, and can choose the wrong order."], "values": {"sites": {"Ru": {"isomer_shift_mm_per_s": -0.25, "quadrupole_coupling_mm_per_s": -0.15, "Vzz_1e21_V_per_m2": -1.96, "asymmetry": 0, "Vzz_axis": "along c", "contact_hyperfine_field_T": null}}}, "structure": {"cell": {"a": 3.99, "c": 7.138}, "sites": [["Y", "2g", 0, 0.5, 0.3344], ["Mn", "1a", 0, 0, 0], ["Ru", "1b", 0.5, 0.5, 0], ["Si", "2g", 0, 0.5, 0.7944]], "relaxed_in": "r²SCAN", "starting_structure": "a calculated one from the Open Quantum Materials Database"}, "ground_state": {"method": "r²SCAN", "program": "dft", "energy_above_hull_meV_per_atom": 7, "magnetic_order": "ferromagnetic"}, "notes_on_the_results": {"notes": ["At Ru the calculation gives a contact hyperfine field of −17.1 T, counted as positive along the crystal's net spin moment.", "By Löwdin's projections, Ru's d orbitals hold 7.49 electrons, and dxy + dx²−y² − (dxz + dyz)/2 − dz² is −0.03, with z along the axis of Vzz. These counts move charge from anions to cations, so they compare only between sites with like neighbours, and to about 0.03 electron. A positive imbalance makes Vzz more positive, but uneven p orbitals, which aren't counted, often outweigh it."]}, "run_times": {"this_property": ["r²SCAN single point with electric field gradients, 2 runs (6 atoms, spin-polarised): 33 s (1,536 k-points) and 52 s (3,468 k-points) on 16 vCPUs (AMD EPYC).", "r²SCAN single point (6 atoms, 810 k-points, spin-polarised): 68 s on 4 vCPUs (AMD EPYC).", "Together these used 27 vCPU-minutes."]}}